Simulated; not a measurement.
{"formula": "CrSeS", "space_group": "P2_1/m", "property": "electric field gradients and quadrupole couplings", "method": {"name": "r²SCAN+rVV10", "program": "dft", "known_error": "In our tests on 74 crystals, none a known magnet or with a U, 83 quadrupole couplings lay typically 10% from the measured ones, but small ones can be far off, and in four salts with nearly degenerate d orbitals Fe's Mössbauer splittings were mostly 1.6 to 3 times too large."}, "notes": ["The gradients are for atoms at rest. Vzz is the tensor's principal value of largest size. A coupling is the size of eQVzz/h, for the isotope's tabulated quadrupole moment Q (Stone, IAEA, INDC(NDS)-0833, 2021).", "The gradients are those of the magnetic state, whose order, uneven filling of the orbitals or slight distortion can give a site a gradient or an asymmetry that the structure's symmetry forbids. Where it makes a site's atoms differ, the largest is given. An NQR line leaves out the hyperfine field of that order, which would split it.", "The remaining notes are on the crystal's structure and ground state.", "Without a U, r²SCAN+rVV10 can turn an insulating sulfide or selenide with moments into a metal, as r²SCAN did GaV₄S₈ in our tests, though most such metals had no gap in HSE06 either.", "r²SCAN+rVV10 can give a metal moments that are too large, or that the real one lacks, and can choose the wrong order."], "caution": "Some of these results are doubtful; see the notes after them.", "values": {"sites": {"Cr": {"Vzz_1e21_V_per_m2": -0.8, "asymmetry": 0.17, "isotope": "53Cr", "quadrupole_coupling_size_MHz": 2.91, "highest_NQR_line_MHz": 1.46}, "Se": {"Vzz_1e21_V_per_m2": -5.56, "asymmetry": 0.43}, "S": {"Vzz_1e21_V_per_m2": -2.91, "asymmetry": 0.6, "Vzz_axis": "at 41° to its shortest bond (to Cr)", "isotope": "33S", "quadrupole_coupling_size_MHz": 4.89, "highest_NQR_line_MHz": 2.58}}}, "structure": {"cell": {"a": 5.99, "b": 3.424, "c": 5.499, "beta": 89.48}, "sites": [["Cr", "2e", 0.2242, 0.25, 0.0042], ["Se", "2e", 0.5751, 0.25, 0.2488], ["S", "2e", 0.9173, 0.25, 0.7495]], "relaxed_in": "r²SCAN+rVV10", "starting_structure": "a calculated one from the Alexandria database"}, "ground_state": {"method": "r²SCAN+rVV10", "program": "dft", "energy_above_hull_meV_per_atom": 103, "magnetic_order": "ferromagnetic"}, "notes_on_the_results": {"notes": ["By Löwdin's projections, S's p orbital along the axis of Vzz holds 1.56 electrons, and the two across it 1.47 each on average. These counts move charge from anions to cations, so they compare only between sites with like neighbours, and to about 0.03 electron. In our tests an imbalance of under 0.2 electron followed the gradient poorly.", "At Cr and Se, a coarser mesh of k-points may change the gradient by up to a quarter, or by 0.04 × 10²¹ V/m² where it is small.", "The remaining notes are on the crystal's structure and ground state.", "The crystal's relaxation moved far from the starting structure."]}, "run_times": {"this_property": ["r²SCAN+rVV10 single point with electric field gradients, 2 runs (6 atoms, spin-polarised): 63 s (1,664 k-points) and 1.8 min (3,400 k-points) on 16 vCPUs (AMD EPYC).", "r²SCAN+rVV10 single point (6 atoms, 770 k-points, spin-polarised): 36 s on 16 vCPUs (AMD EPYC).", "Together these used 55 vCPU-minutes."]}}